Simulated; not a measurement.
{"material": "amorphous Al₅₈La₂₉Ta₁₃ oxide", "family": "amorphous high-κ oxides", "design": {"base": "Al", "second": "La", "second_percent": 29, "third": "Ta", "third_percent": 13, "fourth": null, "fourth_percent": 0, "nitrogen": 0}, "nominal_atomic_percent": {"Al": 22.05, "La": 11.03, "O": 61.98, "Ta": 4.94}, "method": "One cell of this glass, which learned potentials quenched from the melt and DFT then relaxed. One cell's values scatter about the glass's. Springs kept the hot anions from pairing. So fast a quench leaves more disorder than a real glass has, and the composition may really crystallise or unmix. VASP then calculated the cells in r²SCAN+rVV10 at one k-point, without spin. A cell counts as relaxed if no force is over 0.15 eV/Å. A learned potential proposes how the ions follow a strain or a field, and directions in which it slides are pinned. That can leave one cell's modulus a fifth too high. The moduli are Voigt's averages, an upper bound. Neighbours are counted within 1.32 times the cation's usual distance to its three nearest anions, and their means are over the cations. The mean bond length averages each kind of bond's median. The formation energy is from the elements' crystals and molecules, whose runs had their own cutoff and k-meshes, with no correction. The electrons' responses are plain r²SCAN's. The spectrum is of independent electrons on a finer mesh, with the empty bands raised by HSE06's shift. Tauc's line is fitted where α is 30,000 to 200,000 per cm, and no gap is given where it ends well below the cells' lowest transitions. The index is at 633 nm, from ε∞ in a finite field, with that spectrum's dispersion.", "check_against_measurements": {"summary": "Against measurements on dense films and bulk glasses of oxides and oxynitrides, this method's mean error, and its root-mean-square error in a change, were: density 1% low and 5% (45 cases); Young's modulus 18% low and 21% (29 cases); index 1% high and 3% (34 cases); dielectric constant κ 3% low and 37% (76 cases); Tauc gap 13% low and 23% (31 cases, and 1 with no value). Over amorphous materials of all sorts, they were 1% high and 2% for 50 bond lengths, and 1% high and 13% for 53 coordination numbers. No formation energy or thermal conductivity was compared.", "properties": {"density": {"bar": "met", "least_change_taken_as_resolved": "12%"}, "Young's modulus": {"bar": "missed, with an error in a change of 21% (23% among films), against a bar of 11% and 64% for predicting no change", "least_change_taken_as_resolved": "26%"}, "refractive index": {"bar": "missed, with an error in a change of 4.1% among films, against a bar of 3.5% and 19% for predicting no change", "least_change_taken_as_resolved": "7%"}, "dielectric constant κ": {"bar": "missed, with an error in a change of 37% (45% among films), against a bar of 15% and 90% for predicting no change", "least_change_taken_as_resolved": "57%"}, "Tauc gap": {"bar": "missed, with an error in a change of 23%, against a bar of 9% and 39% for predicting no change", "least_change_taken_as_resolved": "26%"}, "mean bond length": {"bar": "missed, with an error in a change of 2.7% among films, against a bar of 2% and 22% for predicting no change", "least_change_taken_as_resolved": "4%"}, "mean coordination number": {"bar": "missed, with an error in a change of 13% (15% among films), against a bar of 10% and 69% for predicting no change", "least_change_taken_as_resolved": "17%"}}}, "atoms_in_the_cell": {"Al": 22, "La": 11, "O": 62, "Ta": 5}, "density_g_per_cm3": 5.187, "youngs_modulus_gpa": 114.084, "mean_coordination": 5.474, "mean_bond_length_angstrom": 2.11, "formation_energy_ev_per_atom": -3.392, "bulk_modulus_gpa": 101.261, "shear_modulus_gpa": 43.47, "failures": [], "structure_from_the_learned_potential": {"cubic_cell_side_angstrom": 10.867, "positions_angstrom": {"Al": [[0.732, 4.757, 8.224], [7.729, 9.972, 6.529], [5.316, 8.461, 0.039], [8.038, 3.943, 6.875], [2.003, 0.165, 3.981], [6.451, 1.543, 7.092], [1.255, 8.5, 2.54], [2.077, 3.169, 4.419], [2.194, 8.809, 10.756], [5.956, 7.749, 8.359], [5.063, 10.739, 4.694], [0.451, 6.212, 5.294], [3.407, 1.164, 6.501], [5.777, 5.834, 0.057], [10.59, 8.989, 4.979], [7.752, 3.285, 0.685], [3.092, 6.053, 3.913], [4.651, 10.667, 8.798], [2.94, 5.801, 9.855], [9.968, 2.617, 9.259], [9.868, 8.609, 0.874], [4.24, 8.044, 2.485]], "La": [[2.588, 7.846, 7.188], [7.791, 10.852, 10.264], [4.385, 4.364, 7.169], [4.628, 0.489, 1.522], [10.489, 5.184, 0.649], [0.086, 0.975, 1.544], [6.089, 3.678, 3.363], [9.311, 7.025, 7.913], [10.054, 1.278, 6.036], [6.378, 7.016, 5.308], [7.816, 10.613, 3.363]], "O": [[1.453, 10.296, 10.08], [3.289, 10.824, 5.104], [1.976, 2.005, 0.271], [4.95, 8.985, 9.172], [9.275, 10.17, 1.447], [4.708, 9.617, 3.206], [7.747, 0.905, 6.153], [2.193, 1.798, 3.215], [9.61, 1.594, 3.48], [3.209, 10.723, 7.773], [2.377, 5.35, 8.242], [8.525, 3.519, 5.148], [4.86, 6.956, 7.229], [2.502, 7.339, 2.786], [7.313, 8.454, 7.476], [3.326, 2.322, 8.201], [10.519, 8.466, 3.222], [10.835, 5.437, 6.798], [10.542, 5.481, 3.703], [9.231, 7.042, 1.42], [5.351, 4.681, 5.121], [6.604, 4.567, 0.853], [9.612, 8.945, 10.015], [3.676, 9.02, 0.82], [7.693, 5.64, 3.697], [5.123, 7.073, 1.187], [6.23, 0.471, 8.476], [4.258, 2.971, 1.644], [9.264, 2.949, 7.708], [0.6, 10.603, 4.905], [6.499, 7.178, 9.944], [4.574, 5.261, 9.799], [5.097, 1.172, 6.118], [9.571, 7.259, 5.274], [7.671, 8.272, 3.439], [0.791, 0.752, 7.945], [4.628, 6.876, 3.83], [9.085, 9.829, 5.355], [7.744, 5.644, 7.055], [0.479, 3.382, 2.017], [6.258, 9.793, 0.679], [10.658, 5.728, 9.381], [3.865, 0.621, 10.125], [9.078, 3.536, 10.445], [9.071, 10.453, 7.903], [2.747, 4.408, 3.272], [0.794, 3.135, 9.027], [8.67, 3.712, 2.167], [1.754, 10.177, 2.477], [0.776, 8.252, 0.847], [7.129, 1.671, 0.846], [2.198, 4.938, 0.4], [10.056, 1.012, 10.058], [0.421, 8.679, 7.862], [6.527, 3.226, 7.426], [2.259, 5.772, 5.405], [5.847, 1.096, 3.541], [6.308, 9.685, 5.408], [2.915, 2.714, 5.815], [0.397, 3.163, 4.867], [1.093, 7.938, 5.394], [2.564, 7.509, 9.673]], "Ta": [[2.206, 1.341, 9.261], [9.756, 3.565, 3.716], [8.948, 6.956, 3.395], [2.476, 3.426, 1.523], [10.682, 10.13, 8.827]]}}, "structure_relaxed_by_dft": {"cubic_cell_side_angstrom": 10.875, "positions_angstrom": {"Al": [[0.736, 4.76, 8.227], [7.736, 9.981, 6.537], [5.33, 8.464, 0.041], [8.046, 3.945, 6.883], [2.001, 0.178, 3.984], [6.446, 1.54, 7.101], [1.26, 8.51, 2.555], [2.076, 3.184, 4.43], [2.197, 8.817, 10.765], [5.968, 7.749, 8.368], [5.063, 10.754, 4.702], [0.457, 6.222, 5.291], [3.399, 1.158, 6.514], [5.789, 5.837, 0.058], [10.603, 9.0, 4.986], [7.773, 3.293, 0.686], [3.102, 6.054, 3.921], [4.648, 10.659, 8.804], [2.946, 5.809, 9.865], [9.989, 2.62, 9.273], [9.884, 8.615, 0.865], [4.242, 8.054, 2.487]], "La": [[2.582, 7.832, 7.183], [7.798, 10.857, 10.273], [4.385, 4.356, 7.172], [4.61, 0.484, 1.531], [10.503, 5.198, 0.653], [0.072, 0.976, 1.552], [6.094, 3.669, 3.354], [9.322, 7.03, 7.914], [10.042, 1.283, 6.036], [6.392, 7.024, 5.304], [7.811, 10.61, 3.36]], "O": [[1.453, 10.294, 10.073], [3.289, 10.839, 5.103], [1.977, 1.989, 0.279], [4.967, 8.985, 9.187], [9.281, 10.171, 1.445], [4.702, 9.627, 3.217], [7.742, 0.907, 6.157], [2.185, 1.812, 3.217], [9.599, 1.609, 3.472], [3.209, 10.711, 7.776], [2.382, 5.353, 8.251], [8.532, 3.508, 5.167], [4.867, 6.969, 7.227], [2.51, 7.343, 2.789], [7.322, 8.464, 7.485], [3.342, 2.305, 8.206], [10.525, 8.477, 3.226], [10.857, 5.459, 6.806], [10.56, 5.495, 3.703], [9.242, 7.053, 1.424], [5.328, 4.672, 5.108], [6.603, 4.557, 0.853], [9.627, 8.948, 10.015], [3.682, 9.02, 0.824], [7.725, 5.637, 3.734], [5.132, 7.077, 1.19], [6.226, 0.467, 8.485], [4.257, 2.965, 1.649], [9.281, 2.968, 7.724], [0.593, 10.622, 4.904], [6.516, 7.182, 9.955], [4.583, 5.282, 9.8], [5.092, 1.173, 6.124], [9.608, 7.281, 5.285], [7.676, 8.272, 3.459], [0.786, 0.766, 7.952], [4.636, 6.886, 3.832], [9.095, 9.84, 5.365], [7.745, 5.651, 7.056], [0.474, 3.391, 2.02], [6.263, 9.804, 0.687], [10.669, 5.732, 9.386], [3.866, 0.602, 10.136], [9.106, 3.544, 10.462], [9.062, 10.481, 7.91], [2.734, 4.416, 3.272], [0.804, 3.145, 9.051], [8.68, 3.747, 2.163], [1.757, 10.194, 2.478], [0.781, 8.268, 0.857], [7.174, 1.668, 0.856], [2.202, 4.936, 0.395], [10.06, 1.01, 10.065], [0.394, 8.702, 7.815], [6.533, 3.225, 7.434], [2.263, 5.757, 5.413], [5.85, 1.1, 3.543], [6.309, 9.692, 5.417], [2.908, 2.71, 5.827], [0.393, 3.169, 4.868], [1.122, 7.949, 5.36], [2.56, 7.516, 9.677]], "Ta": [[2.209, 1.335, 9.276], [9.754, 3.578, 3.723], [8.971, 6.967, 3.401], [2.468, 3.424, 1.528], [10.685, 10.142, 8.822]]}}, "run_times": ["melt and quench on the learned potential PET-MAD-S 1.6 (with VASP's single points, to correct its pressure), 6 runs (100 atoms): 4,196 to 5,140 s each on 4 vCPUs (AMD EPYC, Intel Xeon).", "r²SCAN+rVV10 relaxation in VASP, 6 runs (100 atoms): 207 to 967 s each on 16 vCPUs (AMD EPYC, Intel Xeon).", "r²SCAN response to a field in VASP, 4 runs (100 atoms): 960 to 2,182 s each on 16 vCPUs (AMD EPYC, Intel Xeon).", "r²SCAN+rVV10 force constants in VASP, 4 runs (100 atoms): 386 to 837 s each on 16 vCPUs (AMD EPYC, Intel Xeon).", "r²SCAN+rVV10 elastic constants in VASP, 6 runs (100 atoms): 891 to 1,776 s each on 16 vCPUs (AMD EPYC, Intel Xeon).", "HSE06 levels in VASP, 4 runs (100 atoms): 145 to 392 s each on 16 vCPUs (Intel Xeon).", "r²SCAN optical spectrum in VASP, 4 runs (100 atoms): 601 to 1,005 s each on 16 vCPUs (AMD EPYC)."]}